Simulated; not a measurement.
{"formula": "K2PtNp3O12", "space_group": "R-3m", "property": "Bader charges", "method": {"name": "r²SCAN+U (U = 1 eV on Np), with Bader's analysis of the density", "program": "our DFT code", "known_error": "In our tests on over 100 crystals, our DFT code's and VASP's mean charges of an element differed by 0.01 e in the median, and by about 0.3 e at most, in perchlorates, where our DFT code's match a calculation with all the electrons."}, "notes": ["Sites are numbered by element in the order of the structure's list, and are given only where an element's atoms differ by 0.05 e or more.", "A Bader charge is not an oxidation state: in a salt it's usually smaller, and in an alloy it also counts how the atoms share the space.", "Our own script averages the atoms' charges, and gives any maximum of the density on a bond between two like atoms of a non-metal or metalloid to those atoms.", "The values leave out spin–orbit coupling.", "The remaining notes are on the crystal's structure and ground state.", "The ground state's moments on neptunium are the spins alone, without the orbital moments that spin–orbit coupling brings. The real moments on neptunium, and their order, may be quite different, or they may vanish.", "With spin–orbit coupling a gap in r²SCAN+U is usually too narrow, so it needn't be nearer the real one than the gap without.", "r²SCAN+U can choose the wrong magnetic order, or give one to a crystal that really has none."], "caution": "The crystal's structure or ground state is in some doubt; see the notes after the results.", "values": {"mean_charges_e": {"K": 0.93, "Pt": 1.8, "Np": 2.86, "O": -1.02}, "charges_of_unlike_sites_e": {"O1": -0.96, "O2": -1.08}, "mean_basin_volumes_Å3": {"K": 24.8, "Pt": 12.3, "Np": 14.2, "O": 16.4}}, "structure": {"cell": {"a": 7.805, "c": 17.734}, "sites": [["K", "6c", 0, 0, 0.3498], ["Pt", "3a", 0, 0, 0], ["Np", "9d", 0.5, 0, 0.5], ["O", "18h", 0.1239, 0.8761, 0.9406], ["O", "18h", 0.1257, 0.8743, 0.1957]], "relaxed_in": "r²SCAN+U (U = 1 eV on Np)", "starting_structure": "a calculated one from the Alexandria database"}, "ground_state": {"method": "r²SCAN+U", "program": "our DFT code", "energy_above_hull_meV_per_atom": 75, "magnetic_order": "ferrimagnetic", "kind_of_order_is_decided_in_this_method": false}, "notes_on_the_results": {"notes": ["The basins leave out 4% of the cell, where the density is under 0.001 electrons per bohr³.", "The remaining notes are on the crystal's structure and ground state.", "The magnetic order is undecided, since the lowest states are too close to rank with confidence.", "The gap depends on the order: in r²SCAN+U and on the same k-points, another state, with opposed spins and no net moment, has a gap that is 0.08 eV wider."]}, "run_times": {"this_property": ["Our DFT code, r²SCAN+U single point with Bader charges (18 atoms, 6×6×6 k-mesh, spin-polarised): 2.2 min on 16 vCPUs (Intel Xeon)."]}}